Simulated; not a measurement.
{"property": "adsorption energy", "adsorbate": "InI3", "adsorbate_name": "indium triiodide", "adsorbate_formula": "I3In", "surface": "α-cristobalite SiO₂(101) with 4.9 single silanols per nm²", "series": ["Adsorption of compounds of In on α-cristobalite SiO₂(101) with 4.9 single silanols per nm², changing the ligands", "Adsorption of the compounds MI3 on α-cristobalite SiO₂(101) with 4.9 single silanols per nm², changing the central atom M", "Adsorption of InI3 on the metals, nitrides and oxides that meet in selective deposition, changing the surface"], "definition": "The energy of the slab with one adsorbate, less those of the relaxed clean slab and the free adsorbate, so that a negative one means binding. It has no zero-point, thermal or spin–orbit term.", "method": "Plane-wave PAW DFT, with a dipole correction and Gaussian smearing of 0.01 eV, extrapolated to none. r²SCAN+rVV10 relaxed the slabs at a cutoff of 570 eV with the Γ point. rev-vdW-DF2, RPBE-D3, HSE06-D3 and ωB97M-V are self-consistent single points on those structures, at 510 eV (570 for ωB97M-V). D3 is the dftd3 library's, with zero damping for RPBE and Becke–Johnson damping for HSE06. The free adsorbate is in a box, at Γ. The DFT code's cutoffs are the middle of a smooth edge, and its single points have its search for lower electronic states. The slab's runs have no spin, and that with the adsorbate was tested for a magnetic state.", "slab": "The slab was cut from the bulk crystal, with two sheets of tetrahedra. Its lowest layers are held at the bulk's places, and their cut bonds are capped with H. Its top was annealed with the learned potential PET-MAD-S 1.6, and r²SCAN+rVV10 then chose among several forms. Its cell has 64 O, 32 Si and 16 H, and one adsorbate on one side, which is 0.61 per nm².", "search": "The learned potential PET-MAD with D3 and another learned potential proposed poses from 208 starts and 48 further moves. DFT took a few steps in 10 trials, and went on to relax 5. The search was for the whole molecule, and didn't look for its reactions, whose products may lie much lower. Starts were put in contact, so a barrier may lie between the gas and a structure here.", "known_errors": "Against 14 measured energies of small molecules on hydroxylated silica, r²SCAN+rVV10 failed our check. It missed them by 0.51 eV on average (95% of their mean), mostly binding too strongly, and changes between like cases by 0.30 eV (326%). The other methods' errors in the energies were 83% in rev-vdW-DF2, 78% in RPBE-D3, 101% in HSE06-D3 and 93% in ωB97M-V. All but one of those cases set a powder against the best site of a small patch of glass, which has deep hollows and strained Si. They leave out additions across a Si–O bond, by a rule made after the first results. On quartz, the one crystal, r²SCAN+rVV10's error was 5%. None of those adsorbates had I or In. In 76 adsorptions of molecules on silicon and, less often, its oxide and nitride, mostly weak ones, the mean differences from our values corrected to CCSD(T) were 8% (0.05 eV) for r²SCAN+rVV10, 10% for rev-vdW-DF2, 12% for ωB97M-V, 15% for RPBE-D3 and 17% for HSE06-D3. In 70 random cases, two searches that were at least as thorough as this one differed by over 0.05 eV in five (by up to 1.2 eV, or about 50%), and in a sixth only one of them found a minimum with the molecule whole. So a lower structure is missed in a few per cent or more. In 25 cases, 1.3 to 2 times the area moved the energy by 0.02 eV on average (1%), and 0.19 at most. In 27 cases on nine crystalline faces, a slab half as thick again moved it by 0.01 eV on average (1%) and 0.08 at most, but on rutile TiO₂(110) the thickness moved it by up to 0.3 eV (12%).", "notes": ["The energies count from a single molecule, but its vapour can be largely dimers or larger clusters, from which it would bind less strongly."], "adsorption_energy_eV": {"r²SCAN+rVV10": -1.18, "rev-vdW-DF2": -0.98, "RPBE-D3": -0.92, "HSE06-D3": -1.35, "ωB97M-V": -1.22}, "agreement": "The 5 functionals agree on the sign. They span 0.43 eV, or 36% of r²SCAN+rVV10's value.", "log10_of_the_desorption_rate_per_s": {"about": "Only an estimate, which takes the binding energy for the barrier. Its prefactor of 1e16 per second is assumed, and could be off by two or three powers of ten. Each 0.1 eV of error in the energy is about another, and r²SCAN+rVV10 mostly binds too strongly, so the true rate is probably higher, and may lie outside the range. A reaction may come first.", "150 °C": {"r²SCAN+rVV10": 2, "range_over_the_functionals": [0, 5]}, "300 °C": {"r²SCAN+rVV10": 6, "range_over_the_functionals": [4, 8]}}, "in_r²SCAN+rVV10": {"geometry": {"about": "A bond here is a distance within 0.4 Å of the sum of two covalent radii, or 0.3 Å with H.", "binding": "Its In is bonded to 1 O of the surface. It accepts 2 hydrogen bonds.", "bonds_to_the_surface": {"adsorbate In (which had bonds to 3 I) to surface O (which had bonds to 1 H and 1 Si)": {"ang": [2.26], "bond_index_ICOBI": [0.29]}}, "hydrogen_bonds_ang": [{"surface O–H···I": 2.7}, {"surface O–H···I": 2.78}], "height_of_its_lowest_I_over_the_outermost_O_ang": 1.72, "its_most_changed_bonds_free_and_adsorbed_ang": {"I–In": [[2.644, 2.694], [2.644, 2.686], [2.644, 2.66]]}, "angles_free_and_adsorbed_deg": {"at its bonded In": [[120.0, 120.0, 120.0], [117.7, 117.9, 119.8]]}, "largest_move_in_the_slab_but_for_H_ang": {"O": 0.33}, "shortest_distance_to_its_periodic_images_ang": 8.43}, "parts_of_the_energy_eV": {"straining_the_slab": 0.24, "straining_the_adsorbate": 0.09, "joining_the_two_in_those_shapes": -1.51}, "rVV10's_term_within_the_whole_eV": -0.35, "bader_charges_e": {"net_on_the_adsorbate's_atoms": 0.01, "at_its_closest_bonds_before_and_after": {"adsorbate In (which had bonds to 3 I)": [1.12, 1.27], "surface O (which had bonds to 1 H and 1 Si)": [-1.45, -1.46]}}, "dipole_of_the_free_adsorbate_debye": 0.01, "shift_of_the_vacuum_level_on_adsorption_eV": 0.28, "vibrations": {"about": "Harmonic and unscaled. The slab is fixed but for atoms bonded to the adsorbate (unless 6.5 or more times as heavy as their partner), so some modes are partly the slab's. The zero-point change is with all of it fixed. The adsorbed list has only modes with over 12% of their kinetic energy on the adsorbate, so it may lack the In–O stretching against the surface, in which mostly the slab's lighter atom moves. Modes against the surface are rough, and those under 100 cm⁻¹ aren't listed.", "free_per_cm": [229, 228, 148], "adsorbed_per_cm": [218, 208, 147, 112], "change_of_zero_point_energy_on_adsorption_eV": 0.01}, "other_relaxed_structures": [{"binding": "Its In is bonded to 1 O of the surface. It accepts 1 hydrogen bond.", "closest_bonds": ["adsorbate In (which had bonds to 3 I) to surface O (which had bonds to 1 H and 1 Si), 2.26 Å"], "energy_from_the_same_zero_eV": -1.18}, {"binding": "Its In is near enough to the surface's O for a long or partial bond. It accepts 3 hydrogen bonds.", "closest_bonds": ["adsorbate In (which had bonds to 3 I) to surface O (which had bonds to 2 Si), 2.55 Å"], "energy_from_the_same_zero_eV": -0.81}], "structure": {"about": "In Å, from the slab's nearest atom, with z along the outward normal.", "cell_ang": [[12.857, 0.0, 0.0], [-2.052, 12.692, 0.0], [0.0, 0.0, 29.0]], "adsorbate": ["In -0.10 0.59 2.18", "I -2.11 -1.07 2.84", "I -0.70 3.18 1.80", "I 2.37 -0.11 2.86"], "nearest_atoms_of_the_slab": ["O 0.00 0.00 0.00", "H -3.40 -0.48 0.54", "H -0.01 -0.97 -0.11", "H -3.24 3.08 0.67", "Si 0.17 0.87 -1.41", "O -3.58 0.01 -0.27", "O -3.94 3.50 0.16", "O -1.17 1.70 -1.69", "O -2.32 5.14 -1.23", "O 1.43 1.86 -1.27"]}}, "orbital_levels_from_the_vacuum_eV": {"about": "A thin slab's edges differ from a thick crystal's, and may be those of either face. An empty level within 1.2 eV of the vacuum is left out.", "r²SCAN+rVV10": {"clean_slab_over_the_whole_zone": {"highest_filled": -8.31, "lowest_empty": -1.59}, "free_adsorbate": {"highest_filled": -7.02, "lowest_empty": -3.58}, "with_the_adsorbate_on_the_mesh": {"highest_filled": -6.97, "lowest_empty": -3.31, "shares_of_those_on_the_adsorbate": [0.98, 0.93]}}, "HSE06": {"clean_slab_over_the_whole_zone": {"highest_filled": -9.17, "lowest_empty": -1.4}, "free_adsorbate": {"highest_filled": -7.48, "lowest_empty": -3.4}, "with_the_adsorbate_on_the_mesh": {"highest_filled": -7.4, "lowest_empty": -3.09, "shares_of_those_on_the_adsorbate": [0.98, 0.92]}}}, "runs_below": "They are those on the slab with its adsorbate, and any that ran out of memory. The references' had like inputs, and are left out with their warnings. The first steps were stopped after six on purpose, which the DFT code can call a failure.", "run_times": ["relaxations with a learned potential, and not DFT (116 atoms): 31 s on one shared H100.", "search for poses with the learned potential PET-MAD-S 1.6.0 and D3 (116 atoms): 854 s on 16 vCPUs (Intel Xeon).", "r²SCAN+rVV10 first steps from several poses in the DFT code, 3 runs (116 atoms): 169 to 444 s each on 8 vCPUs (AMD EPYC).", "r²SCAN+rVV10 relaxation, 5 runs (116 atoms): 61 to 174 s each on 8 vCPUs (AMD EPYC, Intel Xeon).", "r²SCAN+rVV10 forces at displaced structures, for vibrations, in the DFT code (116 atoms): 982 s on 8 vCPUs (AMD EPYC).", "r²SCAN+rVV10 single point, 3 runs (116 atoms): 115 to 330 s each on 8 vCPUs (AMD EPYC, Intel Xeon).", "rev-vdW-DF2 and RPBE single points (116 atoms): 47 s on 8 vCPUs (AMD EPYC).", "HSE06 single point (116 atoms): 12 s on one H200.", "ωB97M-V single point (116 atoms): 19 s on one H200."]}